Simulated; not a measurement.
{"formula": "TaFeAs", "space_group": "Pnma", "property": "surface energy and work function", "of": {"face": "(0 0 1)", "termination": "Fe, with As at 0.40 Å beneath it as cut"}, "method": {"name": "r²SCAN on a slab", "program": "dft", "known_error": "In our r²SCAN tests on four faces of Fe and Ni, work functions were 0.25 to 1.0 eV too low, and Fe's mean surface energy matched measurement; other magnets' are untested."}, "notes": ["The slab was started in the crystal's magnetic order, and no other was tried at the face.", "The surface stress is rough: in our test on one face of a metal, it went from 0.8 to 1.9 N/m with the mesh and the thickness.", "The moments are sizes, for each element's outermost atoms, however deep those lie. Each is within a sphere whose radius is about 0.4 of its atom's shortest bond, so a change in that bond at the face changes the value by that alone.", "The slab is bare and stoichiometric. A learned potential (PET-OMat) chose its cut and starting positions, from which r²SCAN relaxed it. A reconstruction may have been missed, and no other thickness was tried.", "The values leave out spin–orbit coupling.", "The remaining notes are on the crystal's structure and ground state.", "A real form can lie above another if it is made at high pressure or temperature. DFT can also misrank two forms, as r²SCAN puts rutile above anatase, and hcp Co above bcc.", "r²SCAN puts the magnetic metals Cr, Fe and Co too low in energy beside many of their compounds, so one that has been made can seem unstable, most of all where that element is among its competing phases.", "r²SCAN can give a metal moments that are too large, or that the real one lacks, and can choose the wrong order."], "caution": "The crystal's structure or ground state is in some doubt; see the notes after the results.", "values": {"surface_energy_J_per_m2": 1.54, "work_function_eV": 4.09, "tensile_surface_stress_averaged_over_directions_N_per_m": 3.3, "outer_atoms_move_out_from_slab_middle_A": {"Fe": 0.01}, "moment_within_spheres_of_topmost_atoms_μB": {"Fe": 2.85}, "their_moment_within_spheres_in_the_crystal_μB": {"Fe": 1.49}}, "structure": {"cell": {"a": 6.289, "b": 3.715, "c": 7.152}, "sites": [["Ta", "4c", 0.0214, 0.25, 0.1772], ["Fe", "4c", 0.1464, 0.25, 0.565], ["As", "4c", 0.2746, 0.25, 0.8789]], "relaxed_in": "r²SCAN", "starting_structure": "a calculated one from the Materials Project", "slab": {"atoms": 48, "thickness_A": 14.3, "surface_cell": {"a": 6.29, "b": 7.43, "gamma": 90.0}}}, "ground_state": {"method": "r²SCAN", "program": "dft", "energy_above_hull_meV_per_atom": 160, "magnetic_order": "antiferromagnetic"}, "notes_on_the_results": {"notes": ["The cut breaks 17.1 Fe–As (2.34 Å), 17.1 Ta–Fe (2.88 to 2.93 Å), 8.6 Fe–Fe (2.76 to 2.79 Å), 8.6 Ta–As (2.66 Å) and 8.6 Ta–Ta (3.14 to 3.17 Å) bonds per nm², for the two new faces together.", "The remaining notes are on the crystal's structure and ground state.", "Another structure of this formula, one from Alexandria in space group F-43m, lies 107 meV per atom below the crystal.", "In its magnetic order, a distortion shifts atoms by up to 0.01 Å, which is averaged out in the structure that is given."]}, "run_times": {"this_property": ["The learned potential PET-OMat, first guess at the structure, which DFT may not use (24 atoms): 11 s on 4 vCPUs (AMD EPYC).", "The learned potential PET-OMat, screening and relaxations of candidate slabs, 3 runs (at most 96 atoms): from 2.1 min (1 face) to 5.8 min (10 faces) on 16 vCPUs (AMD EPYC), summing to 11 min.", "r²SCAN relaxation in a fixed cell, 3 runs (spin-polarised, cell with vacuum): from 2.2 min (48 atoms, 30 k-points, 6 steps) to 7.0 min (96 atoms, 16 k-points, 9 steps) on 16 vCPUs (AMD EPYC), summing to 13 min.", "r²SCAN single point, 6 runs (spin-polarised): from 1.9 min (24 atoms, 616 k-points) to 8.7 min (96 atoms, 36 k-points, cell with vacuum) on 16 vCPUs (AMD EPYC), summing to 26 min.", "Together these used 13 vCPU-hours.", "These runs were for 3 cuts of its faces together."]}}